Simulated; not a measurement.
{"formula": "Ag2Cd3P10", "space_group": "R3m", "property": "point defect", "of": {"defect": "As on P's site", "site": ["P", "9b", 0.1773, 0.8227, 0.2408]}, "method": {"name": "r²SCAN supercell at one k-point, searched from several starting structures in PBEsol, corrected for its size, and set against HSE06's band edges", "program": "VASP 6.6.1, with our DFT code for the band edges and the permittivity, and pydefect 0.10.1 for the correction"}, "notes": ["An electron that might trap itself beside it wasn't sought. Only the nearest neighbours are listed, so longer bonds may be left out.", "The remaining notes are on the crystal's structure and ground state.", "The gap in r²SCAN is typically 20 to 30% too narrow, by our tests."], "values": {"host_band_gap_eV": 1.53, "stable_charges": [0], "transition_levels": [], "formation_energy_with_fermi_level_at_valence_band_top_eV": {"+2": 0.91, "0": 0.09}, "formation_energy_with_fermi_level_in_mid_gap_eV": 0.09, "growth_for_these_energies": {"favours_the_defect": "most", "chemical_potentials_from_elements_at_0_K_eV": {"As": 0.0, "P": -0.1}, "in_equilibrium_with": ["elemental Ag", "elemental As", "solid CdAs₂ from the Materials Project"]}}, "structure": {"cell": {"a": 7.642, "c": 18.471}, "sites": [["Ag", "3a", 0, 0, 0], ["Ag", "3a", 0, 0, 0.4004], ["Cd", "9b", 0.1288, 0.8712, 0.8713], ["P", "3a", 0, 0, 0.5343], ["P", "9b", 0.1598, 0.8402, 0.7293], ["P", "9b", 0.1773, 0.8227, 0.2408], ["P", "9b", 0.1782, 0.8218, 0.3592]], "relaxed_in": "r²SCAN", "starting_structure": "a guess, made by putting other elements into another crystal's structure, and relaxing or resizing it with learned potentials"}, "ground_state": {"method": "r²SCAN", "program": "our DFT code", "energy_above_hull_meV_per_atom": 0, "magnetic_order": "none"}, "notes_on_the_results": {"notes": ["Charges from +2 to −2 were calculated, in a supercell of 60 atoms whose images lie 10.8 Å apart. There, at one mean-value k-point, away from Γ, VASP relaxed 18 defect structures with PBEsol, and then, with r²SCAN, the best at each charge that the defect held. A relaxation stops, often at its first step in the second functional, once it is predicted to gain under 4 meV more in the first or 8 meV in the second, and that gain is counted. One that runs out of steps may have up to 50 meV left. The size correction (after Kumagai and Oba) uses a static permittivity of 12.7 to 12.9 by axis. Of three sites it is on the one that is lowest at a charge of 0, by 0.19 and 0.22 eV in PBEsol. Its other charges were started only there, and on another site its levels may differ. Of the four sites that P has, only three were calculated.", "Aligned by the mean electrostatic potential, HSE06's valence-band top lies 0.24 eV below r²SCAN's, and its conduction-band bottom 0.08 eV above r²SCAN's, whose gap is 1.20 eV with the supercell's settings. Unless it is said below, a deep level stays put while those edges move, so its depth changes by that edge's shift.", "The defect is neutral at every Fermi level, with no level in the gap. No positive state was found to be stable in the gap (though the crossing (+2/0) lies only 0.41 eV inside the valence band).", "At a charge of 0, it has 2 P at 2.30 Å and 2 Cd at 2.68 Å, where P had 2 P at 2.19 Å and 2 Cd at 2.63 Å."], "on_the_method": {"known_error": "This sort of defect wasn't checked systematically, but donors' levels deeper than 0.1 eV were 0.4 eV from measured ones on average, and anion vacancies' 0.6 eV; formation energies were 0.5 eV off for Schottky and Frenkel pairs, nearly all in halides, and a like calculation of neutral oxygen vacancies was 0.8 eV off."}}, "run_times": {"this_property": ["Our DFT code, r²SCAN single point (15 atoms, 3×3×3 k-mesh): 4 s on 4 vCPUs (AMD EPYC).", "Our DFT code, HSE06 single point with band energies (15 atoms, 4×4×4 k-mesh, bands at 1 k-point): 99 s on 16 vCPUs (Intel Xeon).", "Our DFT code, r²SCAN single point with band energies (15 atoms, 4×4×4 k-mesh, bands at 4 k-points): 8 s on 4 vCPUs (AMD EPYC).", "Our DFT code, r²SCAN DFPT Γ-point phonons, permittivity and Born charges with their ground state (15 atoms, 4×4×4 k-mesh, further k-points of its own for the field's response): 64 s on 16 vCPUs (Intel Xeon).", "pydefect, finite-size charge corrections, 14 runs: 2 to 3 s each on 4 vCPUs (Intel Xeon), summing to 32 s.", "Its runs, timed or not, include those on the perfect crystal, and any on an element, but not those behind its hull of competing phases."]}}